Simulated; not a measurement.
{"formula": "ErIrGa", "space_group": "Pnma", "property": "optical response and colour of a metal", "method": {"name": "r²SCAN", "program": "our DFT code", "known_error": "In our tests on 21 metals, its reflectance near 633 nm missed the measured one by 4 percentage points in the median, but by 19 to 28 in copper, TiN and AuAl₂, and in an earlier test by 38 in VN."}, "notes": ["The spectrum is that of independent particles, without local fields or spin–orbit coupling. The free electrons' damping isn't calculated, but taken as 0.1 eV. The transitions between bands are smeared by 0.1 eV, and their lifetimes, which would smooth peaks and dips, are left out.", "A reflectance is a flat surface's at normal incidence, and the colour is that of its mirror reflection in daylight. They and ε are means over polarisations. The film is free-standing and has that mean ε, and the sunlight is AM1.5G. The sphere is far smaller than the wavelength, and a value for a range is a mean over photon energy.", "The 4f electrons of Er are held in the core, so every transition from or to them is missing.", "The lowest plasmon is taken as the first energy at which ε₁ rises through zero with an ε₂ under 2, or under 5 if that zero is sharp. The strongest peak of energy loss can lie far higher. Over 8 eV ε₁ often grazes zero, so the plasmon can be many eV wide, and another zero could have counted. Its energy hasn't been tested against measurement.", "The remaining notes are on the crystal's structure and ground state.", "Er is calculated as trivalent, with its 4f electrons held in the core, so their moment and levels are left out. Its PAW file is pslibrary's, regenerated with an added f projector that was set by agreement with VASP.", "The ground state's values with spin–orbit coupling are our DFT code's without it, plus the changes that VASP finds in r²SCAN, since our DFT code can't add it with our PAW files that hold 4f electrons in the core."], "values": {"unscreened_plasma_energy_of_free_electrons_eV": 3.79, "least_unscreened_plasma_energy_over_polarisations_eV": 2.32, "polarisation_of_plasmon_and_onset": "along b", "lowest_plasmon_eV": 15.37, "interband_onset_eV": null, "reflectance_percent": {"450 nm": 50, "550 nm": 52, "633 nm": 52, "650 nm": 53}, "permittivity_at_633_nm": {"ε1": -0.25, "ε2": 18}, "interband_ε2": {"0.5 eV": 59, "0.75 eV": 49, "1 eV": 42, "1.25 eV": 33, "1.5 eV": 22, "2 eV": 17, "3 eV": 17, "5 eV": 7.7}, "plasmonic_quality_−ε1/ε2_at_633_nm": 0.01, "colour_CIELAB": {"L*": 77, "a*": 0, "b*": 1, "C*": 1}, "sunlight_absorbed_by_an_opaque_piece_percent": 41, "daylight_through_a_10_nm_film_percent": 26, "width_of_hyperbolic_range_eV": 0.0, "absorption_of_a_small_sphere_in_water_um2_per_um3": {"400 to 700 nm": 15, "700 to 1350 nm": 5.3}, "mean_interband_ε2_from_800_to_2500_nm": 40}, "structure": {"cell": {"a": 6.736, "b": 4.269, "c": 7.701}, "sites": [["Er", "4c", 0.0244, 0.25, 0.1867], ["Ir", "4c", 0.2683, 0.25, 0.887], ["Ga", "4c", 0.1544, 0.25, 0.5673]], "relaxed_in": "r²SCAN", "starting_structure": "a calculated one from the Materials Project"}, "ground_state": {"method": "r²SCAN", "program": "our DFT code", "energy_above_hull_meV_per_atom": 0, "magnetic_order_without_4f_moments": "none"}, "notes_on_the_results": {"notes": ["The free electrons' plasma energy is 3.79 eV (3.8 along a, 4.8 along b and 2.3 along c). The plasmon is given for light polarised along b, where the crystal conducts best. That polarisation's ε₁ first rises through zero at 4.24 eV, but with an ε₂ of 7.0 that is too damped to count as a plasmon. The lowest zero that is sharp, or has little loss, is the plasmon at 15.37 eV.", "For light polarised along b, the ε₂ of the transitions between bands is already over 1 at 0.3 eV, the lowest energy that is looked at, so no onset is given. A clear window, in which it stays under 1 just above the plasmon, is looked for only where the plasmon lies under 5 eV.", "At 633 nm, by axis, ε is −1.5 + 17i along a, −4.3 + 19i along b and 5.1 + 17i along c. Depending on the polarisation, it reflects 52% along a, 58% along b and 47% along c, a contrast of 11 points.", "The absorption of a small sphere of it in water has no strong, clear peak between 0.5 and 5 eV, but rises to 62 μm² per μm³ by 5 eV. The sphere's plasmon needs ε₁ near −3.5 and a small ε₂.", "From 1.71 eV to 3.11 eV, ε₁ is negative for one polarisation and positive for another, and that is the widest of several such stretches. But to count as hyperbolic it has to be larger in size than ε₂ in both, and no such range is 0.05 eV wide. Within that stretch it comes nearest at 2.04 eV, where ε is −0.13 + 16i along a, −4.6 + 18i along b and 5.2 + 18i along c."]}, "run_times": {"this_property": ["Our DFT code, r²SCAN single point with independent-particle optics (12 atoms, 280 k-points, 105 empty bands): 70 min on 4 vCPUs (AMD EPYC)."]}}